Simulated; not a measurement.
{"formula": "Sr3Al2N4", "space_group": "Pnna", "property": "Seebeck coefficient against doping and temperature", "of": {"carriers": "electrons"}, "method": {"name": "Boltzmann equation at a constant relaxation time, on HSE06's bands with spin–orbit coupling, as our own script fitted them to its levels and r²SCAN's", "program": "The DFT code and BoltzTraP2 26.3.1", "known_error": "In our only tests with gaps over 1 eV in r²SCAN, on three oxides and TiCoSb, whose gaps reach 2.2 eV, it fell short of all 14 measured coefficients, typically by a third. Our checks add no k-points between the lines that a note describes, so a value can occasionally be off by several times what they show, above all where many bands cross near an edge, as in a supercell."}, "notes": ["Each mass is that of one parabolic band with as many electrons and the same conductivity or Seebeck coefficient.", "The values without an axis are for grains of all orientations side by side.", "While one sign of carrier conducts, the coefficient depends on how the relaxation time changes with energy, and not on its length. The second set of values has scattering in proportion to the density of states, which in doped crystals missed measurements by more, nearly always falling short, and sometimes had the wrong sign.", "The highest power factor is sought among the dopings of 10¹⁷ to 10²¹ per cm³ that give the coefficient the carriers' own sign, and leave the Fermi level within 0.5 eV of the gap.", "Doping only moves the Fermi level in the static crystal's bands, which is crude at 10²¹ per cm³. Phonon drag and polarons are left out, and whether the crystal can be so doped or so heated isn't calculated.", "The remaining notes are on the crystal's structure and ground state.", "The gap in r²SCAN is typically 20 to 30% too narrow, by our tests."], "caution": "Some of these results are doubtful; see the notes after them.", "structure": {"cell": {"a": 5.908, "b": 9.981, "c": 9.565}, "sites": [["Sr", "4c", 0.25, 0, 0.0949], ["Sr", "8e", 0.1167, 0.1551, 0.4151], ["Al", "4c", 0.25, 0, 0.77], ["Al", "4d", 0.6697, 0.25, 0.25], ["N", "8e", 0.0205, 0.0973, 0.6703], ["N", "8e", 0.132, 0.646, 0.6283]], "relaxed_in": "r²SCAN", "starting_structure": "a calculated one from the Materials Project"}, "values": {"net_doping_per_cm3": [1e+18, 1e+19, 1e+20, 1e+21], "seebeck_coefficient_microvolt_per_K": {"300 K": [-360, -174, -50, null], "600 K": [-451, -258, -97, null], "900 K": [-506, -310, -136, null]}, "seebeck_coefficient_with_scattering_by_density_of_states_microvolt_per_K": {"300 K": [-313, -132, -25, null], "600 K": [-399, -207, -55, null], "900 K": [-449, -254, -83, null]}, "seebeck_coefficient_by_axis_microvolt_per_K": {"a": {"300 K": [-360, -174, -51, null], "600 K": [-452, -258, -98, null], "900 K": [-508, -312, -138, null]}, "b": {"300 K": [-360, -175, -52, null], "600 K": [-453, -260, -100, null], "900 K": [-510, -314, -140, null]}, "c": {"300 K": [-358, -173, -48, null], "600 K": [-448, -254, -91, null], "900 K": [-500, -304, -126, null]}}, "conductivity_over_relaxation_time_1e18_per_ohm_m_s": {"300 K": [0.077, 0.76, 6.7, null], "600 K": [0.073, 0.72, 6.5, null], "900 K": [0.068, 0.67, 6.1, null]}, "conductivity_over_relaxation_time_by_axis_1e18_per_ohm_m_s": {"a": {"300 K": [0.073, 0.71, 6.4, null], "600 K": [0.069, 0.68, 6.2, null], "900 K": [0.064, 0.64, 5.9, null]}, "b": {"300 K": [0.089, 0.87, 7.9, null], "600 K": [0.084, 0.83, 7.7, null], "900 K": [0.08, 0.79, 7.3, null]}, "c": {"300 K": [0.071, 0.69, 5.9, null], "600 K": [0.065, 0.64, 5.6, null], "900 K": [0.06, 0.59, 5.2, null]}}, "fermi_level_above_the_conduction_band_bottom_eV": {"300 K": [-0.04, 0.03, 0.2, null], "600 K": [-0.14, -0.01, 0.19, null], "900 K": [-0.26, -0.08, 0.17, null]}, "conductivity_mass_in_electron_masses": {"300 K": [0.36, 0.37, 0.42, null], "600 K": [0.39, 0.39, 0.44, null], "900 K": [0.41, 0.42, 0.46, null]}, "seebeck_mass_in_electron_masses": {"300 K": [0.35, 0.35, 0.37, null], "600 K": [0.36, 0.36, 0.37, null], "900 K": [0.37, 0.37, 0.38, null]}, "highest_power_factor_over_relaxation_time_1e10_W_per_m_K2_s": {"300 K": 2.4, "600 K": 6.5, "900 K": 11}, "doping_at_that_power_factor_per_cm3": {"300 K": 2e+19, "600 K": 5e+19, "900 K": 9e+19}, "seebeck_coefficient_at_that_power_factor_microvolt_per_K": {"300 K": -132, "600 K": -138, "900 K": -140}, "gap_of_these_bands_eV": 3.01}, "ground_state": {"method": "r²SCAN", "program": "dft", "energy_above_hull_meV_per_atom": 0, "magnetic_order": "none"}, "notes_on_the_results": {"notes": ["The bands are r²SCAN's, corrected by a fit to HSE06's own levels at 36 k-points. Near the edges the fit misses a point that is left out of it by about 3 meV, on average.", "The bands have a gap of 3.01 eV, against a gap of 2.43 eV in r²SCAN with spin–orbit coupling.", "Within 0.3 eV of their bottom, the conduction bands have minima at Γ (one valley).", "The sums count the calculated bands' states within 1.2 eV of the band edges, with BoltzTraP2's limit on the Fermi function's argument (fd._FD_XMAX) set to 60. For the second set, our script finds the mean squared velocity at each energy in bins of 0.005 meV, on up to eight randomly shifted k-meshes.", "BoltzTraP2 interpolated the bands from 288 k-points that symmetry leaves distinct, and misses further points near the edges by about 1 meV. The crystal's lattice planes lie up to 10.0 Å apart, so each k-point near a band edge was put on a line of 12 across the zone, at right angles to those planes. As a check, the sums were repeated with lines of half as many, and with a Fourier series that is smoother from one line to the next, each time with other random shifts. That changes the given tables of Seebeck coefficients and conductivities by 5% or less, with a coefficient's size taken as at least 86 μV/K and at most 500.", "A null Seebeck coefficient at one doping is where the Fermi level would lie over 0.5 eV beyond the gap, which wasn't calculated.", "The remaining notes are on the crystal's structure and ground state.", "Learned potentials relaxed some other structures of this formula and put them higher, and DFT didn't calculate them, so one may still be lower."]}, "run_times": {"this_property": ["r²SCAN+SOC single point with band energies, 6 runs (36 atoms, 16 k-points): from 24 s (bands at 5 k-points) to 66 s (bands at 46 k-points) on 16 vCPUs (AMD EPYC), summing to 4.5 min.", "Gaussian-process model of a hybrid's correction to the bands, 3 runs: 2 s each on 4 vCPUs (AMD EPYC), summing to 6 s.", "HSE06+SOC single point with band energies, 5 runs (36 atoms, 12 k-points, bands at 6 k-points, light settings): 94 s to 2.4 min each on 32 vCPUs (AMD EPYC), summing to 10 min.", "r²SCAN+SOC single point with band energies, 3 runs (36 atoms, 16 k-points): from 94 s (bands at 61 k-points) to 4.9 min (bands at 62 k-points) on 16 vCPUs (Intel Xeon), summing to 10 min.", "BoltzTraP2, band interpolation and Boltzmann transport, 3 runs (36 atoms, 24 bands): from 12 s (195 irreducible k-points) to 20 s (288 irreducible k-points) on 4 vCPUs (AMD EPYC), summing to 49 s.", "BoltzTraP2, band interpolation and search for valleys (36 atoms, 24 bands, 110 irreducible k-points): 2 s on 4 vCPUs (AMD EPYC).", "Together these used 9.4 vCPU-hours."]}}